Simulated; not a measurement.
{"formula": "NaPO3NH3", "space_group": "P6_3", "property": "point defect", "of": {"defect": "N on O's site"}, "method": {"name": "r²SCAN supercell at one k-point, searched from several starting structures in PBEsol, relaxed in VASP, given its energies by single points in our DFT code, corrected for its size, and set against HSE06's band edges", "program": "VASP 6.6.1 for the supercells' structures, with our DFT code for their energies, our DFT code for the band edges and the permittivity, and pydefect 0.10.1 for the correction", "known_error": "This sort of defect wasn't checked systematically, but donors' levels deeper than 0.1 eV were 0.4 eV from measured ones on average, and anion vacancies' 0.6 eV; formation energies were 0.5 eV off for Schottky and Frenkel pairs, nearly all in halides, and a like calculation of neutral oxygen vacancies was 0.8 eV off. All those tests but the oxygen vacancies' had VASP's energies for the supercells, and not our DFT code's. The cells weren't relaxed again in our DFT code, which would usually change the energies only slightly. A capture's relaxation and emission peak are more sensitive to that."}, "notes": ["Charges from +1 to −1 were calculated, in a supercell of 108 atoms whose images lie 9.9 Å apart. There, at one mean-value k-point, away from Γ, VASP relaxed eleven defect structures with PBEsol, and then, with r²SCAN, the best at each charge that the defect held. A relaxation stops, often at its first step in the second functional, once it is predicted to gain under 4 meV more in the first or 8 meV in the second, and that gain is counted. One that runs out of steps may have up to 50 meV left. The size correction (after Kumagai and Oba) uses a static permittivity of 4.4 to 5.6 by axis.", "Each charge's spin was chosen at a k-point that splits degenerate levels, and in PBEsol unless another came close there, so a higher one may be the true one. Only the nearest neighbours are listed, so longer bonds may be left out. HSE06 often makes so wide a gap too narrow, by a few tenths of an eV or, in the widest, by over 2 eV, so levels may lie further from one edge or both than is given, and one just inside the true gap may be missed. The edges' error also passes into the formation energies of charged states, and of those with a shallow or localised carrier.", "The remaining notes are on the crystal's structure and ground state.", "The gap in r²SCAN is typically 20 to 30% too narrow, by our tests."], "caution": "Some of these results are doubtful; see the notes after them.", "structure": {"cell": {"a": 5.743, "c": 5.995}, "sites": [["Na", "2a", 0, 0, 0], ["P", "2b", "1/3", "2/3", 0.1901], ["O", "6c", 0.1495, 0.3739, 0.2485], ["N", "2b", "1/3", "2/3", 0.8923], ["H", "6c", 0.1549, 0.6473, 0.8314]], "relaxed_in": "r²SCAN", "starting_structure": "a calculated one from the Materials Project"}, "values": {"host_band_gap_eV": 7.06, "stable_charges": [1, 0, -1], "transition_levels": [{"charges": "+1/0", "above_valence_band_eV": null, "below_conduction_band_eV": null}, {"charges": "0/-1", "above_valence_band_eV": 2.28, "below_conduction_band_eV": 4.79}], "formation_energy_with_fermi_level_at_valence_band_top_eV": {"+1": null, "0": 3.17, "-1": 5.45}, "formation_energy_with_fermi_level_in_mid_gap_eV": 1.92, "growth_for_these_energies": {"chemical_potentials_from_elements_at_0_K_eV": {"N": -1.03, "O": -3.32}, "in_equilibrium_with": ["N₂ gas at 1000 K and 1 bar", "elemental P", "solid Na₅P₃O₁₀ from the Materials Project", "solid NaPO₃ from the Materials Project"]}, "opposite_growth": {"chemical_potentials_from_elements_at_0_K_eV": {"N": -1.03, "O": -3.0}, "in_equilibrium_with": ["N₂ gas at 1000 K and 1 bar", "solid Na₅P₃O₁₀ from the Materials Project", "solid NaPO₃ from the Materials Project", "solid (NH₄)₄P₂O₇ from the Materials Project"], "adds_to_formation_energy_eV": 0.32}, "unpaired_electrons": {"+1": null, "0": 1, "-1": 0}, "capture_of_a_carrier": {"charge_before": 0, "captures": "electron", "zero_phonon_line_eV": 4.79, "relaxation_energy_eV": 1.35, "mean_phonon_energy_meV": 128, "huang_rhys_factor": 10.5, "classical_barrier_to_nonradiative_capture_eV": 2.2, "emission_peak_if_radiative_eV": 3.44, "emission_width_at_300_K_eV": 0.98}}, "ground_state": {"method": "r²SCAN", "program": "our DFT code", "energy_above_hull_meV_per_atom": 0, "magnetic_order": "none"}, "notes_on_the_results": {"notes": ["Aligned by the mean electrostatic potential, HSE06's valence-band top lies 0.81 eV below r²SCAN's, and its conduction-band bottom 0.35 eV above r²SCAN's, whose gap is 5.90 eV with the supercell's settings. Unless it is said below, a deep level stays put while those edges move, so its depth changes by that edge's shift.", "The formation energies and levels are from single points in our DFT code with r²SCAN, at the same k-point, on the structures that VASP relaxed: the perfect cell's and the defect's at charges of +1, 0 and −1. The elements' energies are our DFT code's too, as the chemical potentials are. The structures, the spins, the orbitals that decide which states count and the relaxation that follows a capture are VASP's. So are r²SCAN's own gap and band edges above.", "At a charge of −1, it has 1 H at 1.05 Å and 1 P at 1.56 Å, where O had 1 P at 1.51 Å and 1 H at 1.76 Å. At a charge of 0, with one unpaired electron and 62% of the atoms' spin on one N, it has 1 H at 1.07 Å and 1 P at 1.63 Å, where O had 1 P at 1.51 Å and 1 H at 1.76 Å, and one H atom has moved 0.7 Å towards the defect's site. At a charge of +1, with two unpaired electrons and 78% of the atoms' spin on one N, it has 1 P at 1.70 Å, 1 H at 1.94 Å and 1 Na at 2.57 Å, where O had 1 P at 1.51 Å, 1 H at 1.76 Å and 1 Na at 2.39 Å.", "By these energies the crystal can't form from H₂, N₂ and O₂ at 1000 K and 1 bar (−0.71 eV for H, −1.03 eV for N and −1.10 eV for O), so the growth that needs the least of those gases is taken, whether or not it is the best.", "At a charge of 0 the defect can capture an electron from the conduction-band bottom, which frees 4.79 eV. The atoms then move, by 2.1 amu^½ Å in mass-weighted distance, and give 1.35 eV to phonons, so the emission peaks at 3.44 eV. Of that relaxation, 0.45 eV is the correction for the cell's size, mostly for the ions' polarisation beyond it. The motion and its forces are only those within the cell. By the forces that set off that motion, the phonons' mean energy is 128 meV, and so the Huang–Rhys factor is 11. That makes the band 0.98 eV wide at half its height in the cold, and 0.98 eV at 300 K. The two states' parabolas cross 2.2 eV up, which is the classical barrier to capture without light. Any error in HSE06's gap passes into these energies. Stiff modes rule the phonons' mean energy, so the Huang–Rhys factor is a lower bound. In our tests in GaN, this method's emission peaks were 0.15 to 0.9 eV too low.", "With the Fermi level less than 1.61 eV below the conduction-band bottom its energy is below zero, so it would form until it had pushed the Fermi level back.", "With two or more holes, this defect may have a lower structure than the search found, since the atoms around it can then bond or move in more ways than were tried. So the values that this is likeliest to change aren't given, and the others are for the structures that were found."]}, "run_times": {"this_property": ["Our DFT code, r²SCAN single point (18 atoms, 4×4×4 k-mesh): 7 s on 4 vCPUs (AMD EPYC).", "Our DFT code, HSE06 single point (18 atoms, 4×4×4 k-mesh): 22 s on 16 vCPUs (AMD EPYC).", "Our DFT code, r²SCAN single point with band energies (18 atoms, 5×5×5 k-mesh, bands at 4 k-points): 12 s on 4 vCPUs (AMD EPYC).", "Our DFT code, r²SCAN DFPT Γ-point phonons, permittivity and Born charges with their ground state (18 atoms, 4×4×4 k-mesh, further k-points of its own for the field's response): 21 s on 16 vCPUs (AMD EPYC).", "pydefect, finite-size charge corrections, 12 runs: 2 to 4 s each on 4 vCPUs (AMD EPYC), summing to 31 s.", "Our DFT code, r²SCAN single point, 4 runs (108 atoms, 1 k-point): from 24 s (charged cell) to 45 s (spin-polarised) on 4 vCPUs (Intel Xeon), summing to 2.6 min.", "Its runs, timed or not, include those on the perfect crystal, and any on an element, but not those behind its hull of competing phases."]}}